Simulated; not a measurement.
{"formula": "HfPtCuAl", "space_group": "F-43m", "property": "orbital make-up of the electronic states", "method": {"name": "r²SCAN, with Löwdin's projections of the states", "program": "our DFT code", "known_error": "In our tests on 61 crystals, our DFT code and VASP agreed within 0.05 eV on a centre and 1 point on a share nine times in ten, but another choice of orbitals often changes a share by 10 to 60% of itself, and typically moves a centre by 0.1 eV, or by 0.3 for an early metal's d and 0.7 for a metal's p."}, "notes": ["Our DFT code projects the states on free atoms' orbitals, made orthogonal by Löwdin's method, and our own script averages over energy, so counts and shares are approximate.", "A shell's centre is the mean energy of the middle 80% of its filled states, over all its element's atoms, and its marks are the means around their 10% and 90% points. Its count includes its share of the bonds, so a formally empty shell has one too.", "Energies are from the Fermi level, and states are counted down to −12 eV, or −17 for Hf 5d and Al 3p. A shell may have gaps between its marks, so its centre is a mean and needn't be a level. Weight in a distant band can pull a mark far out, and the centre too.", "Densities of states are of both spins, and are converged to about 5%, except beside narrow peaks and in dips. Those at the Fermi level are averaged over about 0.1 eV, so beside a steep edge they take in its tail.", "The rest of the states lies in shells that aren't named, such as most elements' outer s, or in no orbital, as between the atoms. Most metals' empty p shells aren't projected on, so their neighbours' counts and shares take in part of that weight.", "These states are calculated without spin–orbit coupling, which would split Hf 5d and Pt 5d."], "values": {"filled_shells": {"Hf 5d": {"electrons_per_atom": 3.2, "centre_eV": -3.14, "lower_mark_eV": -6.3, "upper_mark_eV": -0.4}, "Pt 5d": {"electrons_per_atom": 8.9, "centre_eV": -4.32, "lower_mark_eV": -5.7, "upper_mark_eV": -2.4}, "Cu 3d": {"electrons_per_atom": 9.7, "centre_eV": -3.37, "lower_mark_eV": -4.5, "upper_mark_eV": -2.3}, "Al 3p": {"electrons_per_atom": 2.6, "centre_eV": -3.65, "lower_mark_eV": -6.8, "upper_mark_eV": -0.7}}, "states_at_the_fermi_level_per_eV_per_atom": 0.33, "mean_states_per_eV_per_atom_in_ranges_from_the_fermi_level": {"−1.5 to 0 eV": 0.5, "−0.3 to 0 eV": 0.49, "0 to 0.3 eV": 0.21, "0 to 1.5 eV": 0.24}, "shares_at_the_fermi_level_percent": {"Hf 5d": 46, "Al 3p": 18, "Pt 5d": 15, "Cu 3d": 11, "the rest": 11}, "states_at_the_fermi_level_per_eV_per_atom_of_its_element": {"Hf 5d": 0.61, "Pt 5d": 0.19, "Cu 3d": 0.14, "Al 3p": 0.23}}, "structure": {"cell": {"a": 6.298}, "sites": [["Hf", "4a", 0, 0, 0], ["Pt", "4c", 0.25, 0.25, 0.25], ["Cu", "4d", 0.75, 0.75, 0.75], ["Al", "4b", 0.5, 0.5, 0.5]], "relaxed_in": "r²SCAN", "starting_structure": "a calculated one from the Open Quantum Materials Database"}, "ground_state": {"method": "r²SCAN", "program": "our DFT code", "energy_above_hull_meV_per_atom": 47, "magnetic_order": "none"}, "notes_on_the_results": {"notes": ["Within 1.5 eV of the Fermi level the density of states, per eV and atom and averaged over about 0.1 eV, is highest (0.58) at −1.20 eV. Within 1.5 eV of the Fermi level it is lowest (0.15) at +0.30 eV."]}, "run_times": {"this_property": ["Our DFT code, r²SCAN single point with density of states (4 atoms, 10×10×10 k-mesh, 18×18×18 k-mesh for the density of states): 19 s on 4 vCPUs (AMD EPYC)."]}}